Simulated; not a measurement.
{"formula": "Ni4Pt3", "space_group": "Immm", "property": "magnetic moments under pressure", "method": {"name": "r²SCAN, from cells of slightly less and more volume with the shape and atoms relaxed, at 0 K", "program": "dft", "known_error": "In our tests of r²SCAN on three strongly magnetic metals, the net moment's fall with pressure was within 12% of the measured one in two of them, but three times too small in YFe₂, and in 29 crystals whose d ln m/d ln V was 1 or more, another meta-GGA found no magnetic order in half, and typically differed by a factor of two in the rest."}, "notes": ["The values leave out spin–orbit coupling.", "The remaining notes are on the crystal's structure and ground state.", "r²SCAN can give a metal moments that are too large, or that the real one lacks, and can choose the wrong order."], "structure": {"cell": {"a": 2.695, "b": 3.571, "c": 18.591}, "sites": [["Ni", "4i", 0, 0, 0.283], ["Ni", "4i", 0, 0, 0.4267], ["Pt", "2a", 0, 0, 0], ["Pt", "4i", 0, 0, 0.1464]], "relaxed_in": "r²SCAN", "starting_structure": "a calculated one from the Alexandria database"}, "values": {"log_moment_slope_with_log_volume": 0.94, "hydrostatic_bulk_modulus_GPa": 229}, "ground_state": {"method": "r²SCAN", "program": "dft", "energy_above_hull_meV_per_atom": 6, "magnetic_order": "ferromagnetic"}, "notes_on_the_results": {"notes": ["With 2% less and more volume (steps of 0.02 in ln V), and the shape and atoms relaxed, in the same magnetic order, the pressure changes by +4.82 and −4.36 GPa, which is a bulk modulus of 229 GPa. Each 1% of volume changes a by 0.31%, b by 0.42% and c by 0.27%.", "The integral of the spin density's size, which is 0.76 μB per atom, changes by −1.97% when squeezed and by +1.80% when stretched, so d ln m/d ln V is 0.94. The net moment changes by −0.078 and +0.069 μB per formula unit."]}, "run_times": {"this_property": ["r²SCAN relaxation in a fixed cell, 8 runs (7 atoms, 1,152 k-points, spin-polarised): from 22 s (1 step) to 42 s (3 steps) on 16 vCPUs (AMD EPYC), summing to 4.0 min."]}}